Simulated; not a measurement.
{"formula": "HgPuO4", "space_group": "P2_1/c", "property": "band gap", "method": {"name": "HSE06, without phonons or spin–orbit coupling", "program": "dft", "known_error": "We have no test on such magnets, and in our tests on four magnetic dioxides of actinides HSE06 missed the measured gap by 0.3 eV on average."}, "notes": ["Spin–orbit coupling, which is left out, splits a partly filled f shell, and may change this gap markedly.", "Coordinates of k are in the reciprocal axes of the conventional cell.", "The remaining notes are on the crystal's structure and ground state.", "A partly filled 5f shell has several states in r²SCAN, and a calculation can end in one that is up to 0.1 eV per atom above the lowest, with another gap and another ranking of the magnetic orders.", "r²SCAN puts the filled 5f levels of plutonium too high and the empty ones too low, so the real gap may be much wider than r²SCAN's, as it was by 1.5 to 2 eV in our tests of three dioxides.", "r²SCAN can choose the wrong magnetic order, or give one to a crystal that really has none."], "caution": "The crystal's structure or ground state is in some doubt; see the notes after the results.", "structure": {"cell": {"a": 6.615, "b": 5.45, "c": 5.921, "beta": 111.68}, "sites": [["Hg", "2a", 0, 0, 0], ["Pu", "2d", 0.5, 0, 0.5], ["O", "4e", 0.181, 0.1079, 0.3383], ["O", "4e", 0.4335, 0.7798, 0.8068]], "relaxed_in": "r²SCAN", "starting_structure": "a calculated one from the Alexandria database"}, "values": {"band_gap_eV": 2.41, "gap_type": "direct", "valence_top_at": "Γ", "conduction_bottom_at": "Γ", "least_direct_gap_eV": 2.41, "band_gap_with_spin_orbit_eV": null}, "ground_state": {"method": "r²SCAN", "program": "dft", "energy_above_hull_meV_per_atom": 64, "band_gap_eV": 0.87, "band_gap_with_spin_orbit_eV": 0.82, "magnetic_order": "ferromagnetic", "kind_of_order_is_decided_in_this_method": false}, "notes_on_the_results": {"notes": ["Both edges belong to the majority spin.", "The valence bands are as high at the zone-boundary point k = (0.5, 0, 0), to within 0.01 eV.", "HSE06 with spin–orbit coupling isn't set up here for magnets. The change that the coupling makes in r²SCAN would leave a gap of 2.36 eV, but what it does to this partly filled shell there needn't hold in HSE06.", "The remaining notes are on the crystal's structure and ground state.", "The crystal's relaxation moved far from the starting structure.", "The ground state's moments on plutonium are the spins alone, without the orbital moments that spin–orbit coupling brings. The real moments on plutonium, and their order, may be quite different, or they may vanish.", "The magnetic order is undecided, since the lowest states are too close to rank with confidence.", "The gap depends on the order: in r²SCAN and on the same k-points, another state, with opposed spins and no net moment, has a gap that is 0.19 eV wider."]}, "run_times": {"this_property": ["HSE06 single point with band energies, 2 runs (12 atoms, 36 k-points, bands at 8 k-points, spin-polarised): 3.0 to 4.6 min each on 16 vCPUs (AMD EPYC).", "PBEsol+U single point, 2 runs (12 atoms, 18 k-points, spin-polarised): 8 to 15 s each on 4 vCPUs.", "PBEsol+U search for the lowest filling of the orbitals (12 atoms, 18 k-points, spin-polarised, light settings): 76 s on 4 vCPUs (Intel Xeon).", "Together these used 2.1 vCPU-hours."]}}